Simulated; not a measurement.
{"formula": "Ba2CuIn7", "space_group": "P-4m2", "property": "relaxed structure and formation energy", "method": {"name": "r²SCAN", "program": "dft", "known_error": "On alloys and other crystals with few anions or none in our tests, it missed measured formation enthalpies by 0.05 eV per atom and volumes by 1.5% on average. Its competing phases and elements may have used any of our builds. Put on one zero, their energies agreed within 0.13 meV per atom in nine of ten, but about one magnetic run in fifty ended in another state."}, "notes": ["A learned potential took the relaxation's first steps, and DFT finished it. No distortion of lower symmetry was looked for, except any that an order of spins or orbitals brings, so the crystal may be unstable against one.", "The hull is built from a list of measured and predicted phases of these elements, in the same method. Most of those were relaxed by a learned potential and then loosely by DFT, which in a few left the potential's cell as it was.", "In our tests the cohesive energies of 22 transition metals missed by 0.4 eV per atom on average, and a compound carries its elements' errors in proportion.", "The states at the Fermi level are averaged over about 0.1 eV.", "A label such as In1 counts that element's sites, in the structure's order.", "The formation energy is relative to bcc Ba, fcc Cu and tetragonal In.", "Our list of phases has no other structure of this formula, so none was compared."], "structure": {"cell": {"a": 4.883, "c": 11.995}, "sites": [["Ba", "2g", 0, 0.5, 0.2414], ["Cu", "1a", 0, 0, 0], ["In", "1b", 0.5, 0.5, 0], ["In", "1c", 0.5, 0.5, 0.5], ["In", "1d", 0, 0, 0.5], ["In", "2g", 0, 0.5, 0.6411], ["In", "2g", 0, 0.5, 0.8804]], "relaxed_in": "r²SCAN", "before_relaxation": {"source": "a calculated one from the Alexandria database", "space_group": "P-4m2", "cell": {"a": 4.933, "c": 12.167}, "sites": [["Ba", "2g", 0, 0.5, 0.2402], ["Cu", "1a", 0, 0, 0], ["In", "1b", 0.5, 0.5, 0], ["In", "1c", 0.5, 0.5, 0.5], ["In", "1d", 0, 0, 0.5], ["In", "2g", 0, 0.5, 0.6422], ["In", "2g", 0, 0.5, 0.8799]]}}, "values": {"formation_energy_eV_per_atom": -0.424, "energy_above_hull_meV_per_atom": 59, "cohesive_energy_eV_per_atom": 2.9, "band_gap_eV": 0.0, "states_at_fermi_level_per_eV_per_atom": 0.31, "unenhanced_sommerfeld_coefficient_mJ_per_K2_per_mol_of_atoms": 0.74, "density_g_per_cm3": 6.63, "volume_Å3_per_atom": 28.61, "magnetic_order": "none", "dimensions_of_bonding": 3, "is_polar": false, "nearest_neighbours_Å": {"Cu–In": 2.83, "In–In": 2.83, "Ba–In": 3.73}, "neighbours": {"Ba": "14 In at 3.73 to 3.95 Å and 2 Cu at 3.79 Å", "Cu": "8 In (4 at 2.83 and 4 at 3.45 Å) and 4 Ba at 3.79 Å [distorted cuboctahedron]", "In1": "4 In at 2.83 Å, 4 Cu at 3.45 Å and 4 Ba at 3.79 Å", "In2 and In3": "8 In (4 at 2.97 and 4 at 3.45 Å) and 4 Ba at 3.95 Å [distorted cuboctahedron]", "In4": "5 In (1 at 2.87 and 4 at 2.97 Å) and 4 Ba at 3.73 Å", "In5": "2 Cu at 2.83 Å, 3 In (2 at 2.83 and 1 at 2.87 Å) and 4 Ba at 3.75 Å"}, "lowest_mixture_of_other_formulas": [{"formula": "BaIn4", "space_group": "I4/mmm", "share_of_atoms": 0.75, "formation_energy_eV_per_atom": -0.513, "structure_is_from": "the Materials Project"}, {"formula": "BaIn2", "space_group": "Imma", "share_of_atoms": 0.15, "formation_energy_eV_per_atom": -0.655, "structure_is_from": "the Materials Project"}, {"formula": "Cu", "share_of_atoms": 0.1}], "energy_above_that_mixture_meV_per_atom": 59}, "notes_on_the_results": {"notes": ["The relaxed crystal is itself among the listed phases, one from Alexandria.", "No moments survive from a start with parallel spins."]}, "run_times": {"relaxation_and_ground_state": ["The learned potential PET-MAD, first guess at the structure, which DFT may not use (10 atoms): 17 s on 4 vCPUs (AMD EPYC).", "r²SCAN single point, 4 runs (10 atoms): from 11 s (100 k-points, light settings) to 23 s (294 k-points) on 4 vCPUs (AMD EPYC), summing to 67 s.", "r²SCAN relaxation (10 atoms, 128 k-points, 5 steps): 14 s on 16 vCPUs (AMD EPYC).", "r²SCAN single point with band energies (10 atoms, 192 k-points, bands at 102 k-points): 21 s on 16 vCPUs (AMD EPYC).", "Together these used 15 vCPU-minutes."]}}